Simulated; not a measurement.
{"formula": "Ba3TiNb2O9", "space_group": "P-3m1", "property": "band gap", "method": {"name": "HSE06, without phonons or spin–orbit coupling", "program": "dft", "known_error": "In our tests HSE06 left no gap in two magnets that are measured to have one of about 1 eV or more."}, "notes": ["The calculation keeps the crystal's symmetry, so it could miss a gap that needs orbitals or charges to order, or atoms to pair.", "The remaining notes are on the crystal's structure and ground state.", "r²SCAN+U can choose the wrong magnetic order, or give one to a crystal that really has none."], "caution": "Some of these results are doubtful; see the notes after them.", "values": {"band_gap_eV": 0.0, "sizes_of_the_largest_moments_within_atomic_spheres_μB": {"Ti": 0.14}}, "structure": {"cell": {"a": 5.754, "c": 7.051}, "sites": [["Ba", "1a", 0, 0, 0], ["Ba", "2d", "1/3", "2/3", 0.3358], ["Ti", "1b", 0, 0, 0.5], ["Nb", "2d", "1/3", "2/3", 0.8284], ["O", "3e", 0.5, 0, 0], ["O", "6i", 0.1664, 0.8336, 0.6663]], "relaxed_in": "r²SCAN+U (U = 1.4 eV on Ti)", "starting_structure": "a calculated one from the Alexandria database"}, "ground_state": {"method": "r²SCAN+U", "program": "dft", "energy_above_hull_meV_per_atom": 0, "band_gap_eV": 0.0, "magnetic_order": "antiferromagnetic", "kind_of_order_is_decided_in_this_method": false}, "notes_on_the_results": {"notes": ["HSE06's run for the gap ends with other moments than the ground state's: the net moment per formula unit goes from 0.00 to 0.50 μB.", "The remaining notes are on the crystal's structure and ground state.", "The magnetic order is undecided, since the lowest states are too close to rank with confidence.", "The ground state's Fermi level lies about 0.8 eV above a gap of about 2.7 eV, with 4 electrons between them for every 30 atoms.", "The crystal comes out as a metal with its U, which suits insulators: a U favours moments, and an order of charges or orbitals that would open a gap can be missed."]}, "run_times": {"this_property": ["HSE06 single point with band energies, 2 runs (30 atoms, 48 k-points, bands at 6 k-points, spin-polarised): 10 to 41 min each on 32 vCPUs (AMD EPYC).", "PBEsol+U single point, 2 runs (30 atoms, 8 k-points, spin-polarised): 13 to 16 s each on 4 vCPUs (AMD EPYC).", "PBEsol+U search for the lowest filling of the orbitals (30 atoms, 8 k-points, spin-polarised, light settings): 4.5 min on 4 vCPUs (AMD EPYC).", "Together these used 28 vCPU-hours."]}}